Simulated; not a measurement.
{"formula": "CaSn2Se3", "space_group": "Immm", "property": "large polarons", "method": {"name": "r²SCAN+rVV10, by Fröhlich's model and Feynman's solution of it, from the band masses, the Born charges and the vibrations at Γ, with the response to a field in r²SCAN", "program": "dft", "known_error": "In our tests on six simple semiconductors and halides, the electrons' coupling lay within 20% of the value that follows from measurements in five (listed by Devreese, arXiv:cond-mat/0004497) and was half of it in CuCl (whose measured phonon we took from memory), and holes, edges of d or f bands and compounds of Pb, Bi or Po weren't tested."}, "notes": ["Spin–orbit coupling is left out. Where an edge is made of the levels of Sn or Se, other than s levels, it can change that carrier's mass severalfold, and the other values change with the mass.", "Masses are in electron masses, at the polar phonons' energy from each band edge, and α is the Fröhlich coupling. The model leaves out short-range forces, which can trap a carrier whatever its α.", "Here k is in the reciprocal vectors of the cell that is given."], "caution": "Some of these results are doubtful; see the notes after them.", "values": {"electron_frohlich_coupling": null, "electron_polaron_binding_meV": null, "electron_polaron_mass_m_e": null, "hole_frohlich_coupling": null, "hole_polaron_binding_meV": null, "hole_polaron_mass_m_e": null, "mean_longitudinal_polar_phonon_meV": null}, "structure": {"cell": {"a": 4.226, "b": 5.968, "c": 12.741}, "sites": [["Ca", "2a", 0, 0, 0], ["Sn", "4i", 0, 0, 0.3342], ["Se", "2d", 0.5, 0, 0.5], ["Se", "4j", 0.5, 0, 0.1629]], "relaxed_in": "r²SCAN+rVV10", "starting_structure": "a calculated one from the Alexandria database"}, "ground_state": {"method": "r²SCAN+rVV10", "program": "dft", "energy_above_hull_meV_per_atom": 54, "magnetic_order": "none"}, "notes_on_the_results": {"notes": ["A polar vibration is so soft that the coupling depends on small errors in the forces. The lowest polar one lies at 1 cm⁻¹, and its kinetic energy is 55% Se and 44% Sn. Adding (2.5 meV)² to the square of each vibration's energy changes the coupling by more than our limit of 8%.", "ε∞ is 16.21 and ε₀ is too large to be sure of, and 1/ε∞ − 1/ε₀, as a mean over directions, is 0.0625. The longitudinal polar modes that screen most lie between 8 and 26 meV. One mean stands for them only roughly. Of all this, only ε∞ counts as a value.", "Electrons, at the zone-boundary point k = (0.5, 0.5, 0): the conductivity mass is 0.18, and α uses ⟨√m⟩² = 0.23. Summed over the polar modes, α is 0.98, and with a mean phonon of 15 meV the length √(ħ/2mω) is 32.8 Å. The polaron is bound by 15.3 meV, and its mass is 0.22. With the band's anisotropy, the coupling is taken to add to the polaron's mass as α = 1.18 would in a round band. By direction and band, the masses run from about 0.078 to 0.62 or more, so one mass stands for them only roughly. Another valley at a point near k = (0, 0.55, 0.24), 0.13 eV further from the gap, is left out. None of these numbers for the electrons counts as a value, since they rest on that soft vibration.", "Holes, at a point near k = (0, 0.56, 0): the conductivity mass is 0.14, and α uses ⟨√m⟩² = 0.16. Summed over the polar modes, α is 0.81, and with a mean phonon of 15 meV the length √(ħ/2mω) is 39.4 Å. The polaron is bound by 12.6 meV, and its mass is 0.16. By direction and band, the masses run from about 0.072 to 0.28 or more, so one mass stands for them only roughly. None of these numbers for the holes counts as a value, since they rest on that soft vibration.", "The lowest vibration at Γ, at 1 cm⁻¹, is too near zero to tell whether the crystal would distort.", "With so narrow a calculated gap, ε∞ and a light band's mass can be far off, and the polarons' values with them.", "The remaining notes are on the crystal's structure and ground state.", "At its size, the gap in r²SCAN+rVV10 is typically 20 to 40% too narrow, by our tests, and can be under half the real one."]}, "run_times": {"this_property": ["r²SCAN+rVV10 finite-difference Γ-point phonons with their ground state, 2 runs (6 atoms): 82 s (960 k-points) and 92 s (243 k-points) on 16 vCPUs.", "r²SCAN DFPT permittivity and Born charges with their ground state (6 atoms, 243 k-points, 576-point k-mesh for the density and further k-points of its own for the field's response): 26 s on 16 vCPUs (AMD EPYC).", "r²SCAN+rVV10 single point with band energies, 5 runs (6 atoms, 144 k-points): from 7 s (bands at 13 k-points) to 13 s (bands at 98 k-points) on 4 vCPUs (Intel Xeon), summing to 49 s.", "Together these used 57 vCPU-minutes."]}}